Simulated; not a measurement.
{"formula": "CaLaNS", "space_group": "R3m", "property": "effective masses", "method": {"name": "r²SCAN without spin–orbit coupling or phonons, as the bare bands' conductivity masses, averaged over each edge's carriers at 300 K", "program": "The DFT code and BoltzTraP2 26.3.1", "known_error": "In our tests against HSE06 with spin–orbit coupling, r²SCAN's mean masses were 8% off for the electrons of 12 semiconductors and 13% off for the holes of nine, which were mostly too light."}, "notes": ["A carrier's mass is the harmonic mean over directions.", "The distance to the next band is the least at one k-point, among the states within 0.1 eV of the edge.", "Coordinates of k are in the reciprocal axes of the conventional cell.", "The remaining notes are on the crystal's structure and ground state.", "The gap in r²SCAN is typically 20 to 30% too narrow, by our tests."], "caution": "Some of these results are doubtful; see the notes after them.", "values": {"electron_mass_mₑ": 0.64, "electron_masses_by_direction_mₑ": {"in the ab plane": 0.66, "along c": 0.59}, "electron_density_of_states_mass_mₑ": 1.7, "effective_density_of_conduction_states_at_300_K_per_cm3": 5.7e+19, "conduction_bottom_at": "zone-boundary point k = (0, 0.5, 1)", "distance_to_the_next_conduction_band_eV": 2.1, "hole_mass_mₑ": 3.0, "hole_masses_by_direction_mₑ": {"in the ab plane": 2.8, "along c": 3.5}, "hole_density_of_states_mass_mₑ": 15, "effective_density_of_valence_states_at_300_K_per_cm3": 1.5e+21, "valence_top_at": "near k = (0.32, 0.17, 1.26)", "distance_to_the_next_valence_band_eV": 0.0}, "structure": {"cell": {"a": 3.855, "c": 19.351}, "sites": [["Ca", "3a", 0, 0, 0], ["La", "3a", 0, 0, 0.4754], ["N", "3a", 0, 0, 0.7494], ["S", "3a", 0, 0, 0.2471]], "relaxed_in": "r²SCAN", "starting_structure": "a calculated one from the Alexandria database"}, "ground_state": {"method": "r²SCAN", "program": "dft", "energy_above_hull_meV_per_atom": 65, "magnetic_order": "none"}, "notes_on_the_results": {"notes": ["HSE06 puts the valence top at Γ, so the holes' masses may differ from these."]}, "run_times": {"this_property": ["r²SCAN single point with band energies, 6 runs (4 atoms, 108 k-points): from 7 s (bands at 1 k-point) to 18 s (bands at 320 k-points) on 4 vCPUs (AMD EPYC), summing to 65 s.", "BoltzTraP2, band interpolation and Boltzmann transport (4 atoms, 4 bands, 586 irreducible k-points): 15 s on 4 vCPUs (AMD EPYC).", "Together these used 5.3 vCPU-minutes."]}}